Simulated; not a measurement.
{"formula": "NdY3S6", "space_group": "P2_1/m", "property": "relaxed structure and formation energy", "method": {"name": "r²SCAN", "program": "our DFT code", "known_error": "On compounds of trivalent lanthanides with 4f in the core in our tests, it missed measured volumes by 1.5% and five formation enthalpies by 0.1 eV per atom on average. Its competing phases and elements may have used one too. Put on one zero, their energies agreed within 0.13 meV per atom in nine of ten, but about one magnetic run in fifty ended in another state."}, "notes": ["A learned potential took the relaxation's first steps, and DFT finished it. No distortion of lower symmetry was looked for, except any that an order of spins or orbitals brings, so the crystal may be unstable against one.", "The hull is built from a list of measured and predicted phases of these elements, in the same method. Most of those were relaxed by a learned potential and then loosely by DFT, which in a few left the potential's cell as it was.", "A label such as Y1 counts that element's sites, in the structure's order.", "The formation energy is relative to double hcp Nd, hcp Y (ferromagnetic in r²SCAN, unlike the real metal; the moments lower that metal by about 40 meV per Y atom) and orthorhombic S₈.", "Our list of phases has no other structure of this formula, so none was compared.", "Nd is calculated as trivalent, with its 4f electrons held in the core, so their moment and levels are left out. Its PAW file is pslibrary's, regenerated with an added f projector that was set by agreement with VASP.", "Holding 4f in the core leaves false steps in formation energy from one lanthanide to the next. The energy above the hull mostly cancels these steps. A frozen 4f shell overstates the lanthanides' contraction. In our r²SCAN tests against measured cells, insulators' volumes were typically 2% too large with Pr or Nd and 1 to 2% too small with Dy to Tm, against 0.5% too large with Y, La or Lu.", "The gap in r²SCAN is typically 20 to 30% too narrow, by our tests."], "structure": {"cell": {"a": 11.082, "b": 3.991, "c": 11.357, "beta": 108.71}, "sites": [["Nd", "2e", 0.0484, 0.25, 0.194], ["Y", "2e", 0.1615, 0.25, 0.5862], ["Y", "2e", 0.4394, 0.25, 0.3323], ["Y", "2e", 0.6809, 0.25, 0.0024], ["S", "2e", 0.1164, 0.25, 0.9628], ["S", "2e", 0.3957, 0.25, 0.5596], ["S", "2e", 0.4773, 0.25, 0.1116], ["S", "2e", 0.7371, 0.25, 0.7731], ["S", "2e", 0.8048, 0.25, 0.2513], ["S", "2e", 0.9181, 0.25, 0.5947]], "relaxed_in": "r²SCAN", "before_relaxation": {"source": "a calculated one from the Materials Project", "space_group": "P2_1/m", "cell": {"a": 11.077, "b": 3.99, "c": 11.354, "beta": 108.76}, "sites": [["Nd", "2e", 0.0484, 0.25, 0.1939], ["Y", "2e", 0.1613, 0.25, 0.5863], ["Y", "2e", 0.4398, 0.25, 0.3326], ["Y", "2e", 0.6806, 0.25, 0.0021], ["S", "2e", 0.1166, 0.25, 0.9631], ["S", "2e", 0.3952, 0.25, 0.5592], ["S", "2e", 0.4779, 0.25, 0.112], ["S", "2e", 0.7367, 0.25, 0.7729], ["S", "2e", 0.8052, 0.25, 0.2511], ["S", "2e", 0.9179, 0.25, 0.5946]]}}, "values": {"formation_energy_eV_per_atom": -2.415, "energy_above_hull_meV_per_atom": 0, "band_gap_eV": 1.38, "gap_is_direct": true, "least_direct_gap_eV": 1.38, "density_g_per_cm3": 4.21, "volume_Å3_per_atom": 23.79, "magnetic_order_without_4f_moments": "none", "dimensions_of_bonding": 3, "is_polar": false, "nearest_neighbours_Å": {"Y–S": 2.66, "Nd–S": 2.9}, "neighbours": {"Nd": "8 S at 2.90 to 3.05 Å", "Y1 and Y2": "6 S at 2.66 to 2.80 Å [YS₆ octahedron, angles 83 to 99°]", "Y3": "7 S at 2.70 to 2.94 Å", "S1": "3 Nd (2 at 2.90 and 1 at 2.95 Å) and 2 Y at 2.94 Å", "S2 and S3": "4 Y at 2.67 to 2.90 Å", "S4": "3 Y (2 at 2.78 and 1 at 2.87 Å) and 2 Nd at 3.03 Å", "S5": "3 Y (2 at 2.66 and 1 at 2.72 Å) and 1 Nd at 2.97 Å", "S6": "3 Y (1 at 2.73 and 2 at 2.80 Å) and 2 Nd at 3.05 Å"}, "shortest_distances_of_other_pairs_Å": {"Nd–Y": 3.95, "Nd–Nd": 3.99, "Y–Y": 3.99}, "lowest_mixture_of_other_formulas": [{"formula": "Y2S3", "space_group": "Ia-3", "share_of_atoms": 0.5, "formation_energy_eV_per_atom": -2.408, "structure_is_by_analogy": true}, {"formula": "NdYS3", "space_group": "P2_1/m", "share_of_atoms": 0.5, "formation_energy_eV_per_atom": -2.403, "structure_is_by_analogy": true}], "energy_above_that_mixture_meV_per_atom": -9}, "notes_on_the_results": {"notes": ["Through its 8 S, Nd shares faces with 2 Nd and 1 Y, edges with 2 Nd and 6 Y, and corners with 6 Y. Through its 6 S, Y1 shares edges with 3 Nd and 4 Y, and corners with 2 Nd and 5 Y (Y–S–Y 119 to 129°). Through its 6 S, Y2 shares edges with 1 Nd and 6 Y, and corners with 2 Nd and 4 Y (Y–S–Y 119 to 141°). Through its 7 S, Y3 shares a face with 1 Nd, edges with 2 Nd and 6 Y, and corners with 2 Nd and 3 Y.", "The Y₂S₃ in the mixture lies 9 meV per atom below a measured form, which is in space group P2_1/m (COD 4030479).", "The relaxed crystal is itself among the listed phases, one from the Materials Project, and the Materials Project or the COD lists a sample in its space group.", "No moments survive from a start with parallel spins.", "The band gap is direct, at Γ."]}, "run_times": {"relaxation_and_ground_state": ["The learned potential PET-OMat, first guess at the structure, which DFT may not use (20 atoms): 8 s on 4 vCPUs (AMD EPYC).", "Our DFT code, r²SCAN single point (20 atoms, 24 k-points, spin-polarised): 31 s on 4 vCPUs (AMD EPYC).", "Our DFT code, r²SCAN single point (20 atoms, 84 k-points): 10 s on 16 vCPUs (AMD EPYC).", "Our DFT code, r²SCAN relaxation (20 atoms, 24 k-points, 6 steps): 13 s on 16 vCPUs (AMD EPYC).", "Our DFT code, r²SCAN single point with band energies (20 atoms, 20 k-points, bands at 57 k-points): 9 s on 16 vCPUs (AMD EPYC).", "Our DFT code, r²SCAN single point with band energies (20 atoms, 20 k-points, bands at 5 k-points): 17 s on 4 vCPUs (AMD EPYC).", "Together these used 12 vCPU-minutes."]}}